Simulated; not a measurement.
{"formula": "Zr6Pt7Al16", "space_group": "Fm-3m", "property": "optical response and colour of a metal", "method": {"name": "r²SCAN", "program": "dft", "known_error": "In our tests on 21 metals, its reflectance near 633 nm missed the measured one by 4 percentage points in the median, but by 19 to 28 in copper, TiN and AuAl₂, and in an earlier test by 38 in VN."}, "notes": ["The spectrum is that of independent particles, without local fields or spin–orbit coupling. The free electrons' damping isn't calculated, but taken as 0.1 eV. The transitions between bands are smeared by 0.1 eV, and their lifetimes, which would smooth peaks and dips, are left out.", "A reflectance is a flat surface's at normal incidence, and the colour is that of its mirror reflection in daylight. They and ε are means over polarisations. The film is free-standing and has that mean ε, and the sunlight is AM1.5G. The sphere is far smaller than the wavelength, and a value for a range is a mean over photon energy. The dip is the lowest clear local minimum from 390 to 750 nm, and its place is only rough.", "The lowest plasmon is taken as the first energy at which ε₁ rises through zero with an ε₂ under 2, or under 5 if that zero is sharp. The strongest peak of energy loss can lie far higher. Over 8 eV ε₁ often grazes zero, so the plasmon can be many eV wide, and another zero could have counted. Its energy hasn't been tested against measurement."], "values": {"unscreened_plasma_energy_of_free_electrons_eV": 2.73, "lowest_plasmon_eV": 17.53, "interband_onset_eV": null, "reflectance_percent": {"450 nm": 49, "550 nm": 51, "633 nm": 48, "650 nm": 49}, "permittivity_at_633_nm": {"ε1": 8.3, "ε2": 19}, "dip_in_reflectance": {"wavelength_nm": 600, "reflectance_percent": 46}, "interband_ε2": {"0.5 eV": 38, "0.75 eV": 20, "1 eV": 21, "1.25 eV": 20, "1.5 eV": 21, "2 eV": 18, "3 eV": 16, "5 eV": 10}, "colour_CIELAB": {"L*": 76, "a*": -5, "b*": 0, "C*": 5}, "sunlight_absorbed_by_an_opaque_piece_percent": 49, "daylight_through_a_10_nm_film_percent": 21, "absorption_of_a_small_sphere_in_water_um2_per_um3": {"400 to 700 nm": 11, "700 to 1350 nm": 5.0}, "mean_interband_ε2_from_800_to_2500_nm": 22}, "structure": {"cell": {"a": 12.353}, "sites": [["Zr", "24e", 0.3137, 0, 0], ["Pt", "4a", 0, 0, 0], ["Pt", "24d", 0, 0.25, 0.25], ["Al", "32f", 0.1202, 0.1202, 0.1202], ["Al", "32f", 0.3341, 0.3341, 0.3341]], "relaxed_in": "r²SCAN", "starting_structure": "a calculated one from the Materials Project"}, "ground_state": {"method": "r²SCAN", "program": "dft", "energy_above_hull_meV_per_atom": 0, "magnetic_order": "none"}, "notes_on_the_results": {"notes": ["The DFT code found the electrons' ground state again for the spectrum, with its own PAW datasets, at the structure that an earlier build had relaxed. The spectrum's ε₁ includes, at each photon energy, the part from the empty bands above those that are summed, and from the atoms' cores where their datasets allow that.", "The mean ε₁ first rises through zero at 0.75 eV, but with an ε₂ of 22 that is too damped to count as a plasmon. The lowest zero that is sharp, or has little loss, is the plasmon at 17.53 eV.", "Up to 8 eV, the mean ε₂ of the transitions between bands has a local peak of 24 at 2.4 eV. It is already over 1 at 0.3 eV, the lowest energy that is looked at, so no onset is given. A clear window, in which it stays under 1 just above the plasmon, is looked for only where the plasmon lies under 5 eV.", "The absorption of a small sphere of it in water has no strong, clear peak between 0.5 and 5 eV, but rises to 48 μm² per μm³ by 5 eV. The sphere's plasmon needs ε₁ near −3.5 and a small ε₂."]}, "run_times": {"this_property": ["r²SCAN single point with independent-particle optics (29 atoms, 5×5×5 k-mesh, 207 empty bands, k·p interpolation between the k-points): 51 s on 16 vCPUs (Intel Xeon)."]}}